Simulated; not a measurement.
{"formula": "Li2CdGeO4", "space_group": "Pmn2_1", "property": "elastic stiffness", "method": {"name": "r²SCAN, from the stresses under strains of about 1% with the atoms relaxed, at 0 K", "program": "dft", "known_error": "In our tests of r²SCAN on semiconductors and insulators without moments, the bulk modulus was typically 6% from the measured one (167 crystals), and the shear modulus 4%, mostly too high (57)."}, "notes": ["The constants are the independent ones, in Voigt's notation, with x along a and y in the plane of a and b.", "The first three moduli are a polycrystal's, as Hill's means of Reuss's and Voigt's bounds, and they give the sound speeds and the Debye temperature. The hydrostatic bulk modulus is a single crystal's, in the limit of zero pressure. The minimum conductivity is Cahill's estimate of what vibrations alone would carry in the same solid fully disordered, at high temperature, and isn't the crystal's.", "An elastically stable crystal can still have unstable vibrations.", "The remaining notes are on the crystal's structure and ground state.", "The gap in r²SCAN is typically 20 to 30% too narrow, by our tests."], "values": {"bulk_modulus_GPa": 83.4, "shear_modulus_GPa": 37.2, "young_modulus_GPa": 97.2, "poisson_ratio": 0.31, "elastically_stable": true, "elastic_constants_GPa": {"C11": 183, "C12": 73.1, "C13": 72.8, "C22": 102, "C23": 40.5, "C33": 140, "C44": 27.6, "C55": 41.6, "C66": 43.3}, "density_g_per_cm3": 4.7, "hydrostatic_bulk_modulus_GPa": 78.2, "bulk_modulus_bounds_GPa": [78.2, 88.6], "shear_modulus_bounds_GPa": [36.1, 38.4], "universal_anisotropy_index": 0.44, "bulk_over_shear_modulus": 2.24, "young_moduli_along_x_y_z_GPa": [115, 71.7, 109], "linear_compressibilities_along_x_y_z_per_TPa": [0.61, 7.51, 4.67], "longitudinal_sound_speed_km_per_s": 5.32, "transverse_sound_speed_km_per_s": 2.81, "mean_sound_speed_km_per_s": 3.14, "debye_temperature_K": 414, "minimum_lattice_thermal_conductivity_W_per_m_K": 1.2}, "structure": {"cell": {"a": 6.656, "b": 5.436, "c": 5.13}, "sites": [["Li", "4b", 0.25, 0.1705, 0], ["Cd", "2a", 0, 0.6834, 0.0039], ["Ge", "2a", 0, 0.3143, 0.4935], ["O", "2a", 0, 0.2957, 0.1507], ["O", "2a", 0, 0.6315, 0.5733], ["O", "4b", 0.2124, 0.1649, 0.6222]], "relaxed_in": "r²SCAN", "starting_structure": "a measured one from the Crystallography Open Database"}, "ground_state": {"method": "r²SCAN", "program": "dft", "energy_above_hull_meV_per_atom": 0, "magnetic_order": "none"}, "run_times": {"this_property": ["r²SCAN relaxation in a fixed cell for the elastic constants, 5 runs (16 atoms, 96 k-points, 5 steps): 17 to 25 s each on 16 vCPUs (AMD EPYC), summing to 1.7 min.", "r²SCAN relaxation in a fixed cell for the elastic constants, 2 runs (16 atoms, 96 k-points): 16 s (1 step) and 87 s (5 steps) on 4 vCPUs (Intel Xeon).", "Together these used 34 vCPU-minutes."]}}